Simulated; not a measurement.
{"material": "SrZn11", "space_group": "I4_1/amd (141)", "method": "Plane-wave PAW DFT in our DFT code, on a perfect, fully ordered crystal, which may really be disordered, or stable only at another pressure or temperature. The main method, r²SCAN, relaxed it at 0 K within its space group, and searched its primitive cell for a lower electronic or magnetic state. Its Fermi surface is in r²SCAN, PBEsol, LAK (the meta-GGA of Lebeda, Aschebrock and Kümmel), HSE06 and r²SCAN with spin–orbit coupling, all from that structure and any moments, with no further search. Spin–orbit coupling is left out unless it's named. The interpolated bands were cut into sheets at a row of energies, for a thermal mean at 295 K, and Chambers's formula was summed over the electrons' semiclassical orbits on them, without magnetic breakdown. Except in any section on phonons, the scattering isn't calculated. Every state is assumed to have either the same mean free path λ or the same relaxation time, whose size then cancels from the weak-field Hall coefficient. In r²SCAN, PBEsol, LAK, HSE06 and r²SCAN with spin–orbit coupling the sheets are the program's coarser ones, since the run with the usual ones failed. The Hall tensors for assumed scattering in r²SCAN, PBEsol, LAK, HSE06 and r²SCAN with spin–orbit coupling, at 295 K, and any bands' parts of them, come instead from further runs, in which our own code summed the weak-field limit of Chambers's formula over the sheets' triangles, with no orbits. Those sheets were cut at the usual accuracy.", "definitions": "The Hall tensor R is that of E = (R B) × J, and is negative for electrons. Its mean is a third of its trace. The Hall density is 1/|eR|, from that mean, and counts the carriers only for a single round pocket. ρλ is the resistivity times an equal path, and its mean is that of the mean conductivity. The Hall mobility is the size of the mean R over the mean resistivity, so in an anisotropic metal it mixes directions. It's left out where the anisotropy is extreme, or puts it above the mobility for every choice of axes. The ballistic conductance is per area of the named plane. x lies along a, y in the plane of a and b, and z at right angles to both.", "tests": "Our tests, as shares of a Hall tensor's largest component (or of 0.5e-10 m³/C, if that is more), for assumed scattering: in the main method, finer meshes and sheets moved about 4,000 metals' tensors at 0 K by a median 0.3%, about one in 100 by over 10%, and the worst by 56%. Our own sum over the triangles stands in for the orbits where the usual sheets failed, where ρλ differs over tenfold between directions, or where the tensors at 0 and 295 K lie very far apart. In PBEsol, VASP with BoltzTraP2 repeated 131 cells of up to 8 atoms within a median 2.5% for equal paths and 5% for equal times, though a tenth were over about 20% off, and the worst 73%. The finer settings moved the mean transverse magnetoresistance at 100 T nm by a median 0.3% of itself and up to 20%, where it's over 0.001%. HSE06's k-mesh is twice as coarse as the others', and neither it nor the phonons' meshes were tested.", "lab_check": "Our Hall coefficients missed their lab check, which was fixed beforehand for equal paths. In 15 nonmagnetic compounds at room temperature, two of them silicides and none an aluminide, the main method's differed from the measured ones by a median 59%, with one sign wrong, and 5 of 14 elements' signs were wrong too. For equal times the compounds' differed by 57%, with no sign wrong. With the phonons' own scattering they differed by 39%, with no sign wrong, in the 14 that gave a value. Most of the measurements are of films or were read off figures, and three doubtful ones were left out. Other studies of three of our worst misses, which we looked for only afterwards, differ from those used by up to tenfold and lie nearer to ours, so these figures may overstate our errors up to twofold.", "series": ["The Sr–Zn system: Hall coefficients", "Crystals in I4_1/amd with 2+4+16 Zn and 2 X in the primitive cell: Hall coefficients"], "doubts": ["Some of these results are doubtful; see the notes after them."], "with_the_phonons'_scattering": "Its phonons weren't calculated, so its stability is unchecked too.", "Hall_coefficient_at_295_K_for_assumed_scattering_1e-10_m3_C": {"r²SCAN": {"equal_mean_free_paths": {"field along a": 3.11, "field along c": -0.426, "mean": 1.93}, "equal_relaxation_times": {"field along a": -1.44, "field along c": -0.771, "mean": -1.22}}, "PBEsol": {"equal_mean_free_paths": {"field along a": 3.03, "field along c": -1.29, "mean": 1.59}, "equal_relaxation_times": {"field along a": -1.06, "field along c": -1.51, "mean": -1.21}}, "LAK": {"equal_mean_free_paths": {"field along a": 2.64, "field along c": 0.341, "mean": 1.88}, "equal_relaxation_times": {"field along a": -2.14, "field along c": -0.606, "mean": -1.63}}, "HSE06": {"equal_mean_free_paths": {"field along a": 3.14, "field along c": -0.112, "mean": 2.06}, "equal_relaxation_times": {"field along a": -1.47, "field along c": -0.875, "mean": -1.27}}, "r²SCAN with spin–orbit coupling": {"equal_mean_free_paths": {"field along a": 3.1, "field along c": -0.384, "mean": 1.94}, "equal_relaxation_times": {"field along a": -1.48, "field along c": -0.763, "mean": -1.24}}}, "its_mean_for_equal_paths": {"sign": "All 5 methods with a value have it positive, though they share that assumption.", "range_across_methods_1e-10_m3_C": 0.47, "as_percent_of_their_mean_size": 25.0, "equal_times_give_the_opposite_sign_in": ["r²SCAN", "PBEsol", "LAK", "HSE06", "r²SCAN with spin–orbit coupling"]}, "by_band_in_r²SCAN_for_equal_paths": {"about": "The bands near the Fermi level, upwards in energy, but for those with next to no part. Two that a screw axis sticks together on a face of the zone count as one.", "bands": [{"percent_of_the_conductivity": 1.8, "part_of_the_mean_Hall_coefficient_1e-10_m3_C": 0.701}, {"percent_of_the_conductivity": 6.7, "part_of_the_mean_Hall_coefficient_1e-10_m3_C": 4.18}, {"percent_of_the_conductivity": 46.2, "part_of_the_mean_Hall_coefficient_1e-10_m3_C": 2.19}, {"percent_of_the_conductivity": 34.6, "part_of_the_mean_Hall_coefficient_1e-10_m3_C": -3.39}, {"percent_of_the_conductivity": 10.7, "part_of_the_mean_Hall_coefficient_1e-10_m3_C": -1.75}]}, "magnetoresistance": {"about": "The rise of the resistivity in a field, in % and to no finer than 0.001, for equal paths. It depends only on the field times the path. A mean is over fields and currents along x, y and z. These values have no lab check.", "transverse_mean": {"r²SCAN": {"100 T nm": 3.3, "1000 T nm": 61.0}, "PBEsol": {"100 T nm": 3.5, "1000 T nm": 63.0}, "LAK": {"100 T nm": 3.2, "1000 T nm": 59.0}, "HSE06": {"100 T nm": 3.3, "1000 T nm": 61.0}, "r²SCAN with spin–orbit coupling": {"100 T nm": 3.3, "1000 T nm": 61.0}}, "longitudinal_mean": {"r²SCAN": {"100 T nm": 1.6, "1000 T nm": 18.0}, "PBEsol": {"100 T nm": 1.7, "1000 T nm": 19.0}, "LAK": {"100 T nm": 1.6, "1000 T nm": 17.0}, "HSE06": {"100 T nm": 1.6, "1000 T nm": 18.0}, "r²SCAN with spin–orbit coupling": {"100 T nm": 1.6, "1000 T nm": 18.0}}, "in_r²SCAN_at_100_T_nm": {"field along x": {"current along x": 1.6, "current along y": 2.8, "current along z": 4.4}, "field along y": {"current along x": 2.8, "current along y": 1.6, "current along z": 4.4}, "field along z": {"current along x": 2.6, "current along y": 2.6, "current along z": 1.6}}}, "Fermi_surface": {"r²SCAN": {"rho_lambda_1e-16_ohm_m2": {"along a": 22.9, "along c": 27.0, "mean": 24.1}, "mean_speed_1e5_m_s": 8.66, "ballistic_conductance_1e15_S_m2": {"(001)": 0.273, "(100)": 0.317, "(110)": 0.311, "(101)": 0.3, "(111)": 0.309}}, "PBEsol": {"rho_lambda_1e-16_ohm_m2": {"along a": 22.5, "along c": 26.5, "mean": 23.7}, "mean_speed_1e5_m_s": 8.31, "ballistic_conductance_1e15_S_m2": {"(001)": 0.278, "(100)": 0.323, "(110)": 0.317, "(101)": 0.305, "(111)": 0.315}}, "LAK": {"rho_lambda_1e-16_ohm_m2": {"along a": 23.3, "along c": 27.5, "mean": 24.5}, "mean_speed_1e5_m_s": 8.63, "ballistic_conductance_1e15_S_m2": {"(001)": 0.268, "(100)": 0.31, "(110)": 0.304, "(101)": 0.295, "(111)": 0.304}}, "HSE06": {"rho_lambda_1e-16_ohm_m2": {"along a": 23.1, "along c": 27.1, "mean": 24.3}, "mean_speed_1e5_m_s": 9.36, "ballistic_conductance_1e15_S_m2": {"(001)": 0.271, "(100)": 0.314, "(110)": 0.307, "(101)": 0.298, "(111)": 0.307}}, "r²SCAN with spin–orbit coupling": {"rho_lambda_1e-16_ohm_m2": {"along a": 22.9, "along c": 27.0, "mean": 24.1}, "mean_speed_1e5_m_s": 8.65, "ballistic_conductance_1e15_S_m2": {"(001)": 0.273, "(100)": 0.317, "(110)": 0.311, "(101)": 0.3, "(111)": 0.309}}}, "at_0_K": {"Hall_coefficient_1e-10_m3_C": {"r²SCAN": {"equal_mean_free_paths": {"field along a": 2.63, "field along c": -1.46, "mean": 1.26}, "equal_relaxation_times": {"field along a": -1.21, "field along c": -0.157, "mean": -0.862}}}, "largest_change_of_a_component_with_finer_meshes_and_sheets_in_r²SCAN": {"equal_mean_free_paths": {"1e-10_m3_C": 0.015, "percent_of_the_largest_component": 0.6}, "equal_relaxation_times": {"1e-10_m3_C": 0.013, "percent_of_the_largest_component": 1.1}}}, "copper_calculated_likewise": {"Hall_coefficient_at_295_K_1e-10_m3_C": {"with_the_phonons'_scattering": {"r²SCAN": -0.399, "PBEsol": -0.389, "RPBE": -0.477}, "equal_mean_free_paths": {"r²SCAN": -0.357, "PBEsol": -0.358, "LAK": -0.35, "HSE06": -0.375}, "equal_relaxation_times": {"r²SCAN": -0.452, "PBEsol": -0.453, "LAK": -0.444, "HSE06": -0.472}}, "transverse_magnetoresistance_at_100_T_nm_percent": {"r²SCAN": 0.027, "PBEsol": 0.027, "LAK": 0.027, "HSE06": 0.028}}, "structure_in_r²SCAN": {"conventional_cell": {"lengths_A": [10.5941, 10.5941, 6.7972], "angles_deg": [90.0, 90.0, 90.0]}, "primitive_vectors_A": [[-5.2971, 5.2971, 3.3986], [5.2971, -5.2971, 3.3986], [5.2971, 5.2971, -3.3986]], "fractional_sites": [["Sr", 0.75, 0.25, 0.5], ["Sr", 0.0, 0.0, 0.0], ["Zn", 0.5, 0.5, 0.0], ["Zn", 0.25, 0.75, 0.5], ["Zn", 0.375, 0.625, 0.75], ["Zn", 0.875, 0.625, 0.25], ["Zn", 0.375, 0.125, 0.75], ["Zn", 0.375, 0.625, 0.25], ["Zn", 0.1003, 0.4297, 0.9163], ["Zn", 0.5134, 0.184, 0.0837], ["Zn", 0.1797, 0.7634, 0.8294], ["Zn", 0.934, 0.3503, 0.1706], ["Zn", 0.2366, 0.8203, 0.1706], ["Zn", 0.6497, 0.066, 0.8294], ["Zn", 0.816, 0.4866, 0.9163], ["Zn", 0.5703, 0.8997, 0.0837], ["Zn", 0.6497, 0.8203, 0.5837], ["Zn", 0.2366, 0.066, 0.4163], ["Zn", 0.5703, 0.4866, 0.6706], ["Zn", 0.816, 0.8997, 0.3294], ["Zn", 0.5134, 0.4297, 0.3294], ["Zn", 0.1003, 0.184, 0.6706], ["Zn", 0.934, 0.7634, 0.5837], ["Zn", 0.1797, 0.3503, 0.4163]]}, "notes_on_the_results": {"doubts": ["The mean Hall coefficient's sign depends on the scattering: r²SCAN's for equal paths is the opposite of that for equal times, and so may be wrong.", "In r²SCAN its bands' parts of the mean Hall coefficient for equal paths nearly cancel, so unequal scattering could change even its sign."]}, "run_times": ["relaxation of the crystal in our DFT code, with no result as it ran out of memory: 469 s on 32 vCPUs (AMD EPYC).", "r²SCAN relaxation of the crystal, with a search for lower electronic states, in our DFT code (24 atoms): 63 s on one H100.", "r²SCAN Fermi sheets at 295 K, with their orbits in a magnetic field, in our DFT code, in which at least one calculation stopped for want of memory: 656 s on 16 vCPUs (Intel Xeon).", "r²SCAN Fermi sheets at 295 K, with their orbits in a magnetic field, in our DFT code (24 atoms): 170 s on 16 vCPUs (Intel Xeon).", "r²SCAN Fermi sheets at 0 K, with their orbits in a magnetic field, in our DFT code, 2 runs (24 atoms): 85 to 314 s each on 16 vCPUs (AMD EPYC).", "PBEsol Fermi sheets at 295 K, with their orbits in a magnetic field, in our DFT code, in which at least one calculation stopped for want of memory: 391 s on 16 vCPUs (Intel Xeon).", "PBEsol Fermi sheets at 295 K, with their orbits in a magnetic field, in our DFT code (24 atoms): 161 s on 16 vCPUs (Intel Xeon).", "LAK Fermi sheets at 295 K, with their orbits in a magnetic field, in our DFT code, in which at least one calculation stopped for want of memory: 336 s on 16 vCPUs (AMD EPYC).", "LAK Fermi sheets at 295 K, with their orbits in a magnetic field, in our DFT code (24 atoms): 210 s on 16 vCPUs (Intel Xeon).", "HSE06 Fermi sheets at 295 K, with their orbits in a magnetic field, in our DFT code, in which at least one calculation stopped for want of memory: 2,296 s on 16 vCPUs (Intel Xeon).", "HSE06 Fermi sheets at 295 K, with their orbits in a magnetic field, in our DFT code (24 atoms): 193 s on 16 vCPUs (Intel Xeon).", "r²SCAN with spin–orbit coupling Fermi sheets at 295 K, with their orbits in a magnetic field, in our DFT code, in which at least one calculation stopped for want of memory: 774 s on 16 vCPUs (AMD EPYC).", "r²SCAN with spin–orbit coupling Fermi sheets at 295 K, with their orbits in a magnetic field, in our DFT code (24 atoms): 1,046 s on 16 vCPUs (Intel Xeon).", "r²SCAN Fermi sheets at 295 K, for the sum over their triangles, in our DFT code (24 atoms): 1,554 s on 16 vCPUs (Intel Xeon 6975P-C).", "PBEsol Fermi sheets at 295 K, for the sum over their triangles, in our DFT code, 2 runs (24 atoms): 274 to 1,331 s each on 16 vCPUs (Intel Xeon).", "LAK Fermi sheets at 295 K, for the sum over their triangles, in our DFT code, 2 runs (24 atoms): 113 to 813 s each on 16 vCPUs (AMD EPYC).", "HSE06 Fermi sheets at 295 K, for the sum over their triangles, in our DFT code, 2 runs (24 atoms): 320 to 2,242 s each on 16 vCPUs (AMD EPYC).", "r²SCAN with spin–orbit coupling Fermi sheets at 295 K, for the sum over their triangles, in our DFT code (24 atoms): 253 s on 16 vCPUs (AMD EPYC).", "r²SCAN with spin–orbit coupling Fermi sheets at 295 K, for the sum over their triangles, in our DFT code, in which at least one calculation stopped for want of memory (24 atoms): 589 s on 16 vCPUs (Intel Xeon).", "r²SCAN with spin–orbit coupling Fermi sheets at 295 K, for the sum over their triangles, in our DFT code (24 atoms): 4,367 s on 32 vCPUs (Intel Xeon)."]}